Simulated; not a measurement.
{"material": "amorphous SiO₂/largely crystalline HfO₂ with an oxide layer of 75% Lu and 25% La", "family": "dipole layers between amorphous silica and largely crystalline hafnia", "design": {"dopant": "La", "codopant": "Lu", "share": 75}, "added_cations_1e14_per_cm2": {"La": 1.81, "Lu": 5.44}, "method": "Learned potentials made this structure. NEP89 quenched the two films, and PET-MAD relaxed them, and then, with every mass set to 25 u, melted the middle of the stack at 5000 K, held it at 3200 K for 4.5 ps, cooled it to 1400 K in 9 ps and then to 100 K, and relaxed it. r²SCAN at 500 eV (PAW, Γ point, dipole correction) then relaxed it for up to 12 steps, towards 0.12 eV/Å. Atoms tagged 0 stayed where the potentials put them, and those tagged 2 moved as one body. The undoped stacks' and crystalline oxides' values were calculated beforehand in the DFT code, with the same PAW files. A threshold shift is the vacuum step of a blank, which is the same stack with a layer of HfO₂, less this stack's.", "check_against_measurements": "This method missed its check: for six elements, differences between mean shifts were 0.32 V off, where 0.25 was allowed and predicting no change gives 0.44. That supports a large change's direction, and not its size. The other quantities are unchecked. No measured shift was compared for Lu.", "limits": "There is no silicon channel, gate metal or fixed charge, and the layer was put at the interface by hand. The potentials have no explicit long-range electrostatics. PET-MAD's energies favour large dipoles more than r²SCAN's do, so it probably exaggerates differences between layers. The slab's free faces can set its gap. The melt's height is fixed by an assumed volume for each oxide, which the added thickness mostly repeats.", "note": "This is one small glass. Its step scatters from glass to glass by 0.6 to 1.2 V, depending on the layer, so only the mean of many is a prediction. A state's shares are as the DFT code divides it among the atoms, and another division would give other shares.", "zero_of_the_shifts": "The blank only adds HfO₂ to HfO₂, which should shift nothing, yet its vacuum step lies 0.26 ± 0.05 V from that of the stack with no layer, for an unknown cause. So the zero of these shifts is unsure by about that much, and those from the blank were mostly more negative than the measured ones.", "threshold_shift_of_all_cells_V": {"mean": -0.294, "standard_error": 0.073, "cells": 128, "mean_from_the_stack_with_no_layer": -0.029}, "r2SCAN": {"vacuum_step_hafnia_less_silica_eV": -0.46, "slab_gap_eV": 3.766, "highest_filled_state_shares": {"O": 0.96, "Si": 0.0, "Hf": 0.04, "Lu": 0.0, "La": 0.0}, "lowest_empty_state_shares": {"O": 0.51, "Si": 0.04, "Hf": 0.04, "Lu": 0.05, "La": 0.36}, "threshold_shift_V": -1.464, "largest_force_left_eV_per_angstrom": 0.372, "dopants": {"La": {"effective_coordination_number": 4.56, "oxygen_bond_angstrom": 2.406, "share_of_its_oxygens_on_Si": 0.67, "share_of_its_oxygens_on_Hf": 0.42}, "Lu": {"effective_coordination_number": 5.21, "oxygen_bond_angstrom": 2.206, "share_of_its_oxygens_on_Si": 0.58, "share_of_its_oxygens_on_Hf": 0.42}}, "Si_O_Si_bridges": 39, "oxygens_on_one_Si": 18, "O_O_bonds": 0}, "structure_from_the_learned_potentials": {"cell_angstrom": [10.5, 10.5, 29.0], "elements": "O O O O O Si O Si O O O O Si O Si O Si O Si O O O O Si O Si Si Si O Si O O O Si O Si Si O Si Si O O Si O O Si O Si O O O O O O O Si Si O O O O Si O O O O O O Si O O Si O O O O Hf O Hf Hf Hf Hf O O O O O O O Hf O O O O O O Hf O Hf Hf O O O O O O Hf O O O O Hf O Hf O O O Hf O Hf O O O O Hf O O O O O Hf Hf Hf O O Hf Hf O O Hf O Hf Hf Hf O Lu O O La O O Lu O Lu O O O Lu O O Lu Lu La O", "tags": "11101000101010011001111111101001000111111101001000110011101000000100001011211122222121222121112122121111212211212121222222112212221211111211211211111111111111111111", "positions_angstrom": [[7.967, 2.144, 11.361], [2.427, 7.713, 9.902], [6.18, 4.526, 11.439], [7.817, 4.798, 7.938], [9.147, 4.958, 10.152], [1.522, 1.25, 6.187], [5.402, 3.393, 7.681], [4.64, 0.647, 6.318], [0.484, 10.016, 12.549], [2.52, 8.545, 5.367], [4.102, 4.532, 9.753], [1.077, 5.396, 6.668], [5.673, 0.17, 9.31], [9.558, 6.74, 7.899], [8.636, 4.002, 6.781], [9.613, 1.029, 9.371], [1.19, 7.153, 10.845], [3.071, 0.876, 6.073], [10.462, 2.067, 8.54], [3.83, 5.514, 12.224], [10.37, 8.141, 10.69], [7.606, 6.926, 9.468], [5.166, 0.429, 10.855], [7.54, 7.697, 13.128], [10.392, 4.003, 12.165], [1.825, 10.31, 13.468], [3.723, 5.81, 13.833], [1.106, 8.886, 6.084], [7.665, 6.124, 13.505], [4.436, 5.568, 5.686], [0.708, 10.421, 5.624], [0.571, 3.092, 9.697], [4.964, 9.688, 5.684], [10.241, 6.297, 6.479], [1.336, 2.779, 5.581], [9.817, 9.177, 11.842], [8.491, 1.99, 15.057], [7.183, 0.717, 9.249], [4.852, 5.271, 10.997], [8.334, 0.958, 10.357], [8.416, 2.593, 16.572], [3.506, 7.33, 14.318], [2.011, 4.146, 6.214], [1.519, 7.19, 12.393], [1.316, 8.785, 7.711], [4.153, 4.334, 8.165], [1.06, 5.631, 10.303], [5.995, 3.208, 6.156], [0.04, 7.7, 5.701], [4.352, 5.691, 7.306], [9.092, 8.279, 13.047], [1.616, 9.483, 14.904], [7.597, 3.036, 6.051], [9.241, 5.176, 5.812], [3.117, 10.024, 9.489], [0.139, 4.342, 10.606], [6.447, 7.704, 10.188], [9.753, 3.099, 7.522], [5.837, 8.988, 9.417], [5.626, 4.54, 5.292], [3.855, 8.33, 7.606], [4.02, 8.399, 5.976], [4.667, 7.1, 5.24], [5.421, 1.825, 5.552], [1.115, 1.322, 7.732], [5.102, 6.825, 10.437], [2.792, 3.655, 7.567], [5.012, 0.698, 7.902], [2.661, 8.774, 8.628], [3.067, 4.83, 5.172], [10.059, 1.81, 14.761], [8.626, 5.834, 8.867], [2.184, 3.032, 19.81], [9.663, 6.686, 17.4], [2.194, 2.001, 23.827], [3.133, 9.88, 12.682], [1.165, 6.964, 18.446], [5.298, 8.593, 19.55], [7.444, 8.399, 23.4], [2.192, 5.813, 22.305], [0.444, 8.4, 23.403], [0.444, 3.148, 23.402], [7.444, 6.926, 22.012], [9.294, 0.733, 20.108], [0.443, 9.65, 21.818], [10.361, 8.536, 18.952], [0.444, 1.677, 22.012], [5.695, 7.254, 23.826], [0.444, 4.4, 21.82], [6.428, 6.352, 15.478], [9.192, 9.693, 23.773], [7.506, 8.009, 16.438], [1.738, 5.858, 20.069], [7.72, 10.227, 17.768], [9.193, 2.001, 23.826], [4.606, 1.38, 19.367], [3.944, 8.399, 23.403], [7.443, 1.676, 22.012], [4.95, 6.823, 18.851], [5.693, 5.812, 22.304], [1.878, 2.887, 16.091], [4.86, 9.747, 17.149], [5.576, 5.302, 20.198], [0.909, 4.92, 17.863], [2.193, 7.252, 23.828], [1.855, 6.871, 16.507], [5.693, 0.563, 22.302], [9.194, 7.252, 23.828], [2.263, 0.187, 20.202], [4.986, 6.908, 16.81], [3.942, 4.398, 21.821], [0.584, 4.184, 19.778], [7.443, 9.65, 21.816], [6.515, 9.789, 15.99], [3.942, 9.649, 21.819], [3.056, 7.766, 18.591], [2.191, 9.694, 23.776], [2.193, 0.564, 22.303], [0.444, 6.927, 22.013], [9.194, 0.564, 22.301], [5.693, 2.003, 23.827], [5.693, 4.444, 23.778], [2.217, 10.112, 17.674], [6.959, 2.873, 19.217], [7.443, 3.148, 23.403], [3.944, 1.676, 22.013], [9.361, 3.567, 18.724], [3.943, 6.925, 22.016], [7.441, 4.4, 21.819], [2.19, 4.443, 23.779], [4.125, 3.287, 19.801], [9.194, 5.813, 22.303], [7.533, 4.703, 19.732], [7.65, 2.925, 14.001], [9.307, 5.552, 20.233], [0.518, 10.382, 19.376], [3.922, 10.028, 19.041], [9.193, 4.442, 23.776], [7.155, 6.616, 18.813], [8.366, 8.041, 18.186], [5.694, 9.694, 23.776], [8.393, 1.59, 18.461], [9.422, 4.647, 16.846], [3.944, 3.148, 23.404], [5.021, 5.174, 14.592], [3.983, 9.062, 11.114], [1.967, 1.354, 13.888], [7.725, 0.559, 14.929], [5.92, 1.269, 13.108], [10.364, 0.996, 17.824], [6.846, 8.121, 11.705], [8.047, 4.134, 12.309], [10.257, 4.807, 15.086], [3.312, 8.494, 16.209], [2.392, 4.992, 14.35], [8.649, 10.122, 11.258], [7.553, 5.15, 16.477], [1.004, 3.265, 14.057], [6.552, 8.264, 14.277], [5.189, 0.113, 14.662], [2.71, 4.68, 16.621], [1.232, 0.913, 16.188], [0.701, 6.983, 14.467], [4.048, 4.525, 18.258]]}, "structure_after_r2SCAN": {"cell_angstrom": [10.5, 10.5, 29.0], "elements": "O O O O O Si O Si O O O O Si O Si O Si O Si O O O O Si O Si Si Si O Si O O O Si O Si Si O Si Si O O Si O O Si O Si O O O O O O O Si Si O O O O Si O O O O O O Si O O Si O O O O Hf O Hf Hf Hf Hf O O O O O O O Hf O O O O O O Hf O Hf Hf O O O O O O Hf O O O O Hf O Hf O O O Hf O Hf O O O O Hf O O O O O Hf Hf Hf O O Hf Hf O O Hf O Hf Hf Hf O Lu O O La O O Lu O Lu O O O Lu O O Lu Lu La O", "tags": "11101000101010011001111111101001000111111101001000110011101000000100001011211122222121222121112122121111212211212121222222112212221211111211211211111111111111111111", "positions_angstrom": [[7.968, 2.125, 11.384], [2.398, 7.725, 9.893], [6.263, 4.606, 11.247], [7.817, 4.798, 7.938], [9.157, 4.907, 10.087], [1.522, 1.25, 6.187], [5.402, 3.393, 7.681], [4.64, 0.647, 6.318], [0.246, 10.155, 12.355], [2.52, 8.545, 5.367], [4.063, 4.47, 9.756], [1.077, 5.396, 6.668], [5.651, 0.14, 9.294], [9.558, 6.74, 7.899], [8.636, 4.002, 6.781], [9.576, 1.062, 9.368], [1.114, 7.192, 10.76], [3.071, 0.876, 6.073], [10.462, 2.067, 8.54], [4.001, 5.64, 12.144], [10.312, 8.176, 10.516], [7.691, 6.931, 9.548], [5.238, 0.291, 10.888], [7.428, 7.687, 12.989], [10.384, 4.081, 12.063], [1.593, 10.565, 13.198], [3.74, 6.149, 13.677], [1.106, 8.886, 6.084], [7.561, 6.135, 13.441], [4.436, 5.568, 5.686], [0.708, 10.421, 5.624], [0.623, 3.091, 9.659], [4.964, 9.688, 5.684], [10.241, 6.297, 6.479], [1.336, 2.779, 5.581], [9.684, 9.183, 11.647], [8.358, 2.236, 14.889], [7.085, 0.891, 9.209], [4.909, 5.322, 10.858], [8.255, 0.987, 10.303], [8.289, 2.877, 16.371], [3.62, 7.752, 13.806], [2.011, 4.146, 6.214], [1.399, 7.294, 12.304], [1.316, 8.785, 7.711], [4.153, 4.334, 8.165], [1.05, 5.667, 10.206], [5.995, 3.208, 6.156], [0.04, 7.7, 5.701], [4.352, 5.691, 7.306], [8.972, 8.251, 12.825], [1.511, 9.749, 14.644], [7.597, 3.036, 6.051], [9.241, 5.176, 5.812], [3.252, 9.962, 9.492], [0.166, 4.364, 10.511], [6.42, 7.717, 10.044], [9.753, 3.099, 7.522], [5.992, 9.014, 9.225], [5.626, 4.54, 5.292], [3.855, 8.33, 7.606], [4.02, 8.399, 5.976], [4.667, 7.1, 5.24], [5.421, 1.825, 5.552], [1.115, 1.322, 7.732], [5.095, 6.792, 10.119], [2.792, 3.655, 7.567], [5.012, 0.698, 7.902], [2.661, 8.774, 8.628], [3.067, 4.83, 5.172], [9.921, 2.121, 14.545], [8.626, 5.834, 8.867], [2.361, 3.423, 19.485], [9.957, 7.054, 16.961], [2.259, 2.445, 23.447], [2.883, 10.198, 12.38], [1.384, 7.329, 18.133], [5.414, 9.228, 19.38], [7.509, 8.842, 23.02], [2.257, 6.256, 21.924], [0.508, 8.843, 23.022], [0.509, 3.592, 23.022], [7.509, 7.369, 21.632], [9.344, 1.072, 19.801], [0.508, 10.094, 21.437], [10.567, 8.847, 18.657], [0.509, 2.121, 21.632], [5.76, 7.697, 23.446], [0.509, 4.844, 21.439], [6.545, 6.549, 15.496], [9.256, 10.136, 23.393], [7.814, 8.207, 16.08], [1.886, 6.212, 19.732], [7.833, 10.418, 17.504], [9.257, 2.445, 23.446], [4.775, 1.763, 19.123], [4.009, 8.842, 23.023], [7.507, 2.12, 21.632], [5.124, 7.514, 18.665], [5.758, 6.256, 21.924], [1.909, 3.164, 15.831], [4.955, 10.202, 16.92], [5.652, 5.814, 19.796], [1.049, 5.257, 17.554], [2.258, 7.696, 23.448], [2.187, 7.222, 16.225], [5.757, 1.007, 21.921], [9.258, 7.695, 23.447], [2.298, 0.69, 19.818], [5.234, 7.575, 16.598], [4.006, 4.842, 21.441], [0.742, 4.489, 19.462], [7.508, 10.093, 21.436], [6.564, 9.871, 15.77], [4.006, 10.092, 21.438], [3.191, 8.247, 18.399], [2.256, 10.137, 23.396], [2.258, 1.007, 21.922], [0.509, 7.37, 21.633], [9.258, 1.007, 21.921], [5.758, 2.446, 23.446], [5.758, 4.888, 23.398], [2.328, 10.482, 17.28], [7.047, 3.303, 18.956], [7.508, 3.592, 23.022], [4.008, 2.12, 21.633], [9.595, 3.734, 18.426], [4.008, 7.368, 21.636], [7.506, 4.843, 21.439], [2.255, 4.887, 23.399], [4.316, 3.681, 19.475], [9.258, 6.256, 21.923], [7.563, 5.205, 19.245], [7.423, 3.128, 13.882], [9.372, 5.925, 19.763], [0.557, 10.73, 19.101], [3.969, 10.491, 18.74], [9.258, 4.885, 23.395], [7.262, 7.349, 18.644], [8.62, 8.463, 17.854], [5.759, 10.138, 23.395], [8.395, 1.937, 18.215], [9.585, 4.98, 16.72], [4.008, 3.591, 23.023], [4.856, 5.56, 14.746], [3.94, 8.974, 11.297], [1.758, 1.606, 13.613], [7.585, 0.785, 14.76], [5.794, 1.358, 12.982], [10.337, 1.236, 17.512], [6.592, 8.072, 11.633], [8.071, 4.19, 12.197], [10.14, 5.071, 14.859], [3.463, 9.016, 15.758], [2.357, 5.364, 14.139], [8.457, 10.039, 11.049], [7.632, 5.5, 16.841], [0.958, 3.572, 13.897], [6.512, 8.283, 14.16], [5.072, -0.109, 14.366], [2.881, 4.92, 16.332], [1.199, 1.204, 15.918], [0.649, 7.259, 14.425], [4.3, 4.678, 17.815]]}, "run_times": ["melt and quench of 2 cells with the learned potential PET-MAD, 64 runs (164 atoms): 2,063 to 4,478 s each on 4 vCPUs (AMD EPYC, Intel Xeon).", "r²SCAN relaxation, 128 runs (164 atoms): 134 to 1,118 s each on 16 vCPUs (AMD EPYC, Intel Xeon).", "HSE06 single point, 4 runs (164 atoms): 460 to 933 s each on 16 vCPUs (AMD EPYC, Intel Xeon)."]}